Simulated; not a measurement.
{"formula": "BaSiF6", "space_group": "R-3m", "property": "point defect", "of": {"defect": "La on Ba's site"}, "method": {"name": "r²SCAN supercell at one k-point, searched from several starting structures in PBEsol, corrected for its size, and set against HSE06's band edges", "program": "VASP 6.6.1, with our DFT code for the band edges and the permittivity, and pydefect 0.10.1 for the correction", "known_error": "Twenty donors' levels were 0.15 eV from measured ones on average, but the seven deeper than 0.1 eV were 0.4 off and the worst 1.4; formation energies were 0.5 eV off for Schottky and Frenkel pairs, nearly all in halides, and a like calculation of neutral oxygen vacancies was 0.8 eV off."}, "notes": ["Charges from +1 to −1 were calculated, in a supercell of 64 atoms whose images lie 9.5 Å apart. There, at one mean-value k-point, away from Γ, VASP relaxed ten defect structures with PBEsol, and then, with r²SCAN, the best at each charge that the defect held. A relaxation stops, often at its first step in the second functional, once it is predicted to gain under 4 meV more in the first or 8 meV in the second, and that gain is counted. One that runs out of steps may have up to 50 meV left. The size correction (after Kumagai and Oba) uses a static permittivity of 7.1 to 7.4 by axis.", "Only the nearest neighbours are listed, so longer bonds may be left out.", "The remaining notes are on the crystal's structure and ground state.", "The gap of a halide in r²SCAN is typically 25 to 35% too narrow, by our tests."], "caution": "Some of these results are doubtful; see the notes after them.", "structure": {"cell": {"a": 7.199, "c": 6.981}, "sites": [["Ba", "3a", 0, 0, 0], ["Si", "3b", 0, 0, 0.5], ["F", "18h", 0.1099, 0.8901, 0.643]], "relaxed_in": "r²SCAN", "starting_structure": "a measured one from the Crystallography Open Database"}, "values": {"stable_charges": null, "transition_levels": null}, "ground_state": {"method": "r²SCAN", "program": "our DFT code", "energy_above_hull_meV_per_atom": 0, "magnetic_order": "none"}, "notes_on_the_results": {"notes": ["The band edges are HSE06's, by our DFT code, 10.2 eV apart. Aligned by the mean electrostatic potential, HSE06's valence-band top lies 1.15 eV below r²SCAN's, and its conduction-band bottom 0.25 eV above r²SCAN's, whose gap is 8.77 eV with the supercell's settings. Unless it is said below, a deep level stays put while those edges move, so its depth changes by that edge's shift.", "The defect's levels aren't settled, since at a charge of 0 and −1 a run didn't finish or didn't settle.", "The study goes on without counting those runs of the defect, so none of the numbers below is settled. That leaves no calculated state at a charge of −1, though one there may be stable. It may lie far lower, so any formation energy below may be far too high, and any charge beyond those that were calculated is a guess. As the Fermi level rises through the gap, the defect's charge goes from +1 to 0. (+1/0) lies 4.91 eV above the valence-band top and 5.25 eV below the conduction-band bottom: its electron traps itself on a single La (one with 12 F neighbours). That comes from the closed shell's own orbital, counted from the band edge, which avoids the self-interaction that spreads such a carrier. This level moves with that edge, so HSE06's shift is no part of its depth.", "At a charge of +1, it has 12 F at 2.61 to 2.68 Å, where Ba had 12 F at 2.79 to 2.84 Å. At a charge of 0 the defect has the trapped electron. 100% of its orbital is on one La. The La's 12 bonds to F, of 2.61 to 2.68 Å, lengthen by between 0.10 and 0.22 Å.", "Formation energy, not settled: −0.67 eV with the Fermi level in mid-gap (−5.58 eV at the valence-band top and −0.67 eV at the conduction-band bottom), under the conditions of growth that favour the defect most, with chemical potentials, counted from the elements at 0 K, of −5.20 eV for La and −5.06 eV for Ba, in equilibrium with elemental Si, solid LaF₃ from the Materials Project and solid LaSiF₇ (structure by analogy). Where the energy is below zero, the defect would form until it had moved the Fermi level.", "At a charge of 0 the defect can capture a hole from the valence-band top, which frees 4.91 eV. Its luminescence isn't settled, since its levels aren't, so these numbers are only for information. The atoms then move, by 4.0 amu^½ Å in mass-weighted distance, and give 1.59 eV to phonons, so the emission peaks at 3.32 eV. Of that relaxation, 0.64 eV is the correction for the cell's size, mostly for the ions' polarisation beyond it. The motion and its forces are only those within the cell. By the forces that set off that motion, the phonons' mean energy is 51 meV, and so the Huang–Rhys factor is 31. That makes the band 0.67 eV wide at half its height in the cold, and 0.77 eV at 300 K. The two states' parabolas cross 1.7 eV up, which is the classical barrier to capture without light. Any error in HSE06's gap passes into these energies.", "At a charge of 0 and −1 at least one starting structure didn't settle, or rearranged the whole cell, and is left out. Where La has a partly filled d or f shell, its levels are less sure, since r²SCAN misplaces such a shell."]}, "run_times": {"this_property": ["Our DFT code, r²SCAN single point (8 atoms, 100 k-points): 5 s on 4 vCPUs (AMD EPYC).", "Our DFT code, HSE06 single point (8 atoms, 54 k-points): 10 s on 16 vCPUs (AMD EPYC).", "Our DFT code, r²SCAN single point with band energies (8 atoms, 160 k-points, bands at 4 k-points): 6 s on 4 vCPUs (AMD EPYC).", "Our DFT code, r²SCAN DFPT Γ-point phonons, permittivity and Born charges with their ground state (8 atoms, 100 k-points, further k-points of its own for the field's response): 11 s on 16 vCPUs (AMD EPYC).", "pydefect, finite-size charge corrections, 9 runs: 2 to 3 s each on 4 vCPUs (AMD EPYC), summing to 21 s.", "Its runs, timed or not, include those on the perfect crystal, and any on an element, but not those behind its hull of competing phases."]}}